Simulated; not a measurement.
{"formula": "Ni2ZrAl", "space_group": "Fm-3m", "property": "relaxed structure and ground state", "method": {"name": "r²SCAN0", "program": "dft", "in_general": "The crystal is relaxed with density functional theory in a plane-wave PAW code, using r²SCAN0, a hybrid of r²SCAN with a quarter of exact exchange, with spin. DFT starts from a learned potential's guess (PET-MAD or PET-OMat) where that lies near the starting structure, and from the starting structure too where the guess goes far. A few collinear magnetic orders are tried wherever a moment survives, and the relaxation keeps the starting symmetry unless such an order lowers it. All this is at 0 K, for perfectly ordered crystals, without zero-point energy, spin–orbit coupling, a Hubbard U or long-range dispersion forces. Here r²SCAN relaxes each crystal first and searches its magnetic orders. r²SCAN0 then relaxes it again on a coarser k-mesh, and its energy is corrected to the usual mesh by the change that r²SCAN shows between the two. In HSE06, where we tested it, that leaves an error of about 2 meV per atom in an insulator, and up to 20 in a metal. Where both functionals give a crystal no moments and a gap of over 0.15 eV, and r²SCAN shows that the coarser mesh displaces its structure, that is corrected in the same way.", "caveats": ["Elemental Ni's magnetic order and energy are in doubt, since its d orbitals have several states. In our tests in HSE06, a ferromagnet of lower symmetry lay 0.05 eV per atom below the cubic one that was compared.", "In a magnetic alloy or element, r²SCAN0 has several states of the d orbitals, and one of lower symmetry may lie below this one. In our tests in HSE06 one did in four of eight such metals, by 0.04 to 0.21 eV per atom."]}, "notes": ["In a magnetic alloy or element, r²SCAN0 has several states of the d orbitals, and one of lower symmetry may lie below this one. In our tests in HSE06 one did in four of eight such metals, by 0.04 to 0.21 eV per atom.", "r²SCAN0 began from r²SCAN's result, and ran on a coarser k-mesh. Its energy is corrected to the usual mesh by the change that r²SCAN shows between the two, which in a metal leaves it uncertain by 5 to 20 meV per atom.", "Elemental Ni's magnetic order and energy are in doubt, since its d orbitals have several states. In our tests in HSE06, a ferromagnet of lower symmetry lay 0.05 eV per atom below the cubic one that was compared."], "structure": {"cell": {"a": 6.068}, "sites": [["Ni", "8c", 0.25, 0.25, 0.25], ["Zr", "4a", 0, 0, 0], ["Al", "4b", 0.5, 0.5, 0.5]], "relaxed_in": "r²SCAN0", "starting_structure": "a calculated one from the Materials Project", "before_relaxation": {"space_group": "Fm-3m", "cell": {"a": 6.08}, "sites": [["Ni", "8c", 0.25, 0.25, 0.25], ["Zr", "4a", 0, 0, 0], ["Al", "4b", 0.5, 0.5, 0.5]]}}, "values": {"volume_Å3_per_atom": 13.97, "density_g_per_cm3": 7.0, "formation_energy_eV_per_atom": -0.585, "band_gap_eV": 0.0, "magnetic_order": "ferromagnetic", "net_spin_moment_μB_per_formula_unit": 1.29, "largest_atomic_spin_moment_μB": 0.64}, "notes_on_the_results": {"notes": ["Relaxed Ni₂ZrAl: space group Fm-3m, 4 atoms in the primitive cell, 13.97 Å³ per atom, 7.00 g/cm³", "Neighbours: Ni has 4 Zr at 2.63 Å, 4 Al at 2.63 Å and 6 Ni at 3.03 Å. Zr has 8 Ni at 2.63 Å and 6 Al at 3.03 Å. Al has 8 Ni at 2.63 Å and 6 Zr at 3.03 Å.", "Formation energy: −0.585 eV per atom, from fcc Ni (space group Fm-3m, antiferromagnetic in the lowest state that our search found in r²SCAN0, unlike the real metal), ω-Zr (space group P6/mmm; r²SCAN0 puts this form 18 meV per atom lower than hcp Zr) and fcc Al (space group Fm-3m).", "Magnetism: ferromagnetic, with a net moment of 1.29 μB per formula unit (μ₀M = 0.268 T). The moments within atomic spheres, whose radii are about 0.4 of each atom's shortest bond and so grow with it, are Ni 0.64, Zr 0.04, Al 0.05 μB. r²SCAN gives smaller moments or none. These came from a start with parallel high spins in r²SCAN0, which ended 40 meV per atom below its run from r²SCAN's state, before any atom moved. Opposed spins of that size weren't tried, so they may lie lower.", "r²SCAN had relaxed the crystal to 14.07 Å³ per atom.", "Band gap (r²SCAN0): none, so it is a metal."]}, "run_times": {"this_calculation": ["r²SCAN single point, 19 runs: from 5 s (4 atoms, 8×8×8 k-mesh, light settings) to 16 s (8 atoms, 256 k-points, spin-polarised, light settings) on 4 vCPUs (AMD EPYC), summing to 2.7 min.", "r²SCAN relaxation, 2 runs (4 atoms, 4 steps): 7 s (9×9×9 k-mesh) and 13 s (16×16×16 k-mesh) on 4 vCPUs (AMD EPYC).", "r²SCAN0 single point, 3 runs (4 atoms, 7×7×7 k-mesh): from 15 s to 2.1 min (spin-polarised) on 16 vCPUs (AMD EPYC), summing to 4.1 min.", "r²SCAN0 relaxation (4 atoms, 7×7×7 k-mesh, spin-polarised, 4 steps): 3.4 min on 16 vCPUs (AMD EPYC).", "Together these used 2.2 vCPU-hours."]}}